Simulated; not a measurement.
{"formula": "SrLaSbTe", "space_group": "R3m", "property": "point defect", "of": {"defect": "Sb on Te's site"}, "method": {"name": "HSE06 supercell at one k-point, with the atoms held where r²SCAN+rVV10 left them after a search in PBEsol, and corrected for its size", "program": "VASP 6.6.1, with our DFT code for the band gap and the permittivities, and pydefect 0.10.1 for the correction"}, "notes": ["Charges from +1 to −1 were calculated, in a supercell of 48 atoms whose images lie 12.4 Å apart. There, at one mean-value k-point, away from Γ, VASP relaxed eight defect structures with PBEsol, and then, with r²SCAN+rVV10, the best at each charge that the defect held. A relaxation stops, often at its first step in the second functional, once it is predicted to gain under 4 meV more in the first or 8 meV in the second, and that gain is counted. One that runs out of steps may have up to 50 meV left. The size correction (after Kumagai and Oba) uses a static permittivity of 14.7 to 19.0 by axis.", "Only the nearest neighbours are listed, so longer bonds may be left out.", "A shallow level's depth isn't the hybrid's own, since the model takes its mass and permittivity from the study in r²SCAN.", "The remaining notes are on the crystal's structure and ground state.", "Without spin–orbit coupling, a narrow gap in r²SCAN+rVV10 of a compound of Sb, Te, Hg or Tl can be too wide as well as too narrow.", "With spin–orbit coupling a gap in r²SCAN+rVV10 is usually too narrow, so it needn't be nearer the real one than the gap without."], "caution": "Some of these results are doubtful; see the notes after them.", "structure": {"cell": {"a": 4.674, "c": 22.954}, "sites": [["Sr", "3a", 0, 0, 0], ["La", "3a", 0, 0, 0.4928], ["Sb", "3a", 0, 0, 0.7514], ["Te", "3a", 0, 0, 0.2448]], "relaxed_in": "r²SCAN+rVV10", "starting_structure": "a calculated one from the Alexandria database"}, "values": {"host_band_gap_eV": 0.91, "stable_charges": [0, -1], "transition_levels": [{"charges": "0/-1", "above_valence_band_eV": 0.03, "below_conduction_band_eV": 0.89, "kind": "shallow acceptor"}]}, "ground_state": {"method": "r²SCAN+rVV10", "program": "our DFT code", "energy_above_hull_meV_per_atom": 66, "magnetic_order": "none"}, "notes_on_the_results": {"notes": ["VASP then ran HSE06 on two of the defect's structures and on the perfect cell, with the atoms held. Those are the states that were stable in r²SCAN or might become so, and the hybrid hasn't tested any other charge. The valence-band top is the perfect cell's highest level, moved by r²SCAN's step from its k-point to the true top, and the gap of 0.9 eV is HSE06's by our DFT code. These values leave out spin–orbit coupling, which narrows the ground state's gap by 0.20 eV.", "As the Fermi level rises through the gap, the defect's charge goes from 0 to −1. (0/−1) is shallow: no deeper state of its hole was found, and a hydrogen-like model with a calculated band mass of 0.58 free-electron masses binds it by roughly 0.026 eV. No positive state was found to be stable in the gap.", "Counting from the valence-band top, the study from r²SCAN+rVV10's energies, in the same gap, has (0/−1) shallow, about 0.026 eV from the valence-band top by a hydrogen-like model.", "At a charge of −1, it has 3 La at 3.24 Å and 3 Sr at 3.34 Å, where Te had 3 La at 3.34 Å and 3 Sr at 3.38 Å.", "In HSE06 some of the charge is in a band at a charge of 0, so that state is left out.", "Much of the conduction-band bottom lies on La, whose 4f levels r²SCAN+rVV10 misplaces, so the defect's levels are less sure than usual.", "These further numbers aren't settled. A state at a charge of 0 isn't counted, since some of the charge is in a band. If it is counted, then by HSE06's own states, at 0 and −1, (0/−1) lies 0.06 eV above the valence-band top. The energy of so spread a hole depends on the cell. At its one k-point, the perfect crystal's highest filled level lies 0.19 eV below the valence-band top, and the hole gains up to 0.08 eV by exchange with itself."], "on_the_method": {"known_error": "This sort of defect wasn't checked systematically, but donors' levels deeper than 0.1 eV were 0.3 eV from measured ones on average, and anion vacancies' 0.5 eV."}}, "run_times": {"this_property": ["Our DFT code, r²SCAN single point, 2 runs (4 atoms): 5 s (64 k-points) and 9 s (256 k-points) on 4 vCPUs (AMD EPYC).", "Our DFT code, r²SCAN single point with band energies, 3 runs (4 atoms): from 6 s (108 k-points, bands at 4 k-points) to 13 s (196 k-points, bands at 98 k-points) on 4 vCPUs (AMD EPYC), summing to 27 s.", "Our DFT code, HSE06 single point (4 atoms, 108 k-points): 15 s on 16 vCPUs (AMD EPYC).", "Our DFT code, r²SCAN DFPT Γ-point phonons, permittivity and Born charges with their ground state (4 atoms, 196 k-points, further k-points of its own for the field's response): 38 s on 16 vCPUs (AMD EPYC).", "pydefect, finite-size charge corrections, 8 runs: 2 to 3 s each on 4 vCPUs, summing to 23 s.", "Its runs, timed or not, include those on the perfect crystal, and the semilocal search for the defect's structures."]}}